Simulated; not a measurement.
{"formula": "InSe", "space_group": "R3m", "property": "phonon-limited carrier mobility", "of": {"carriers": "electrons"}, "method": {"name": "Iterated Boltzmann equation with all phonons and electron–phonon matrix elements in PBEsol at the structure given, dipoles and quadrupoles included, on bands that our own script fitted to HSE06's, with spin–orbit coupling in the bands but not in the permittivities", "program": "ABINIT 10.8.3, and our DFT code for HSE06's bands", "known_error": "It leaves out defects, dopants and two-phonon scattering, and in our tests on ten mobilities it gave 0.7 to 3.2 times the measured value, and typically 1.7 times. None of those ten was across layers, where GaSe's electrons got 5 to 6.5 times their measured mobility."}, "notes": ["The conductivity mass is the harmonic mean over three axes.", "Values without an axis are means over directions."], "caution": "Some of these results are doubtful; see the notes after them.", "structure": {"cell": {"a": 4.019, "c": 25.252}, "sites": [["In", "3a", 0, 0, 0], ["In", "3a", 0, 0, 0.1103], ["Se", "3a", 0, 0, 0.2832], ["Se", "3a", 0, 0, 0.4938]], "relaxed_in": "r²SCAN+rVV10", "starting_structure": "a calculated one from the Materials Project"}, "values": {"drift_mobility_300K_cm2_per_V_s": 1300, "drift_mobility_by_axis_300K_cm2_per_V_s": {"a": 990, "c": 1800}, "weighted_mobility_300K_cm2_per_V_s": 56, "diffusion_coefficient_300K_cm2_per_s": 34, "momentum_relaxation_time_300K_fs": 95, "acoustic_branches_share_of_resistance_to_nearest_5_percent": null, "conductivity_mass_300K_in_electron_masses": 0.13, "conductivity_mass_by_axis_300K_in_electron_masses": {"a": 0.15, "c": 0.11}, "density_of_states_mass_of_all_valleys_300K_in_electron_masses": 0.13, "effective_density_of_states_300K_1e19_per_cm3": 0.11, "modelled_seebeck_coefficient_at_1e18_per_cm3_300K_microvolt_per_K": -210, "modelled_highest_power_factor_300K_microwatt_per_cm_K2": 9.0, "electronic_permittivity": 7.1, "static_permittivity": 9.6, "highest_phonon_energy_meV": 28}, "ground_state": {"method": "r²SCAN+rVV10", "program": "our DFT code", "energy_above_hull_meV_per_atom": 0, "magnetic_order": "none"}, "notes_on_the_results": {"notes": ["The mobility isn't shown to be converged with the carriers' mesh of wavevectors.", "The electrons lie in one valley at the zone-boundary point k = (0, 0, 1.5) in the cell's reciprocal vectors.", "The acoustic phonons (the three lowest branches) cause about 5% of the resistance, as found by a run with them alone.", "The permittivities are PBEsol's, with its gap widened by 0.83 eV, as much as HSE06 widens it between PBEsol's edges. 1/ε∞ − 1/ε₀, together with the polar phonons' energy, sets how strongly those of long wavelength scatter. At shorter wavelengths the scattering keeps more of PBEsol's own screening.", "The Seebeck coefficient and the power factor are from a model with these carriers alone, in which the conductivity is a power of the energy, fitted to the Boltzmann equation's solution. The power factor is the highest within the doping that the model covers, at about 2 × 10¹⁸ per cm³. The model leaves out scattering by dopants, screening by their carriers, and phonon drag. In our tests on 19 samples of seven crystals, within the doping that it covers, it gave 0.3 to 1.4 times the measured Seebeck coefficients, and typically 0.8 times. It gave 1.2 to 6 times four measured power factors.", "With PBEsol's own bands (conductivity mass 0.081 mₑ) and electronic permittivity (8.4), the mobility would be about 2.3 times as high. With a third as many wavevectors for the carriers, the mobility is 27% higher, so the value isn't converged. That is for the mean. The coarser mesh gives 1,300 in the basal plane and 2,100 along c, so the mobility isn't converged in the basal plane. That coarser mesh, or one like it, gave the acoustic phonons' share and the values on PBEsol's own bands, which may be far off, so the share isn't among the values.", "PBEsol's direct gap at the edge is only 0.28 eV, so it mixes the valence and conduction states too much, which tends to make the mobility too high.", "The phonon that bends the layers is hard to interpolate, and its speed wasn't corrected, so the scattering by it may be wrong.", "The remaining notes are on the crystal's structure and ground state.", "At its size, the gap in r²SCAN+rVV10 is typically 20 to 40% too narrow, by our tests, and can be under half the real one."]}, "run_times": {"this_property": ["ABINIT, PBEsol search for band valleys with its ground state (4 atoms, bands with spin–orbit coupling): 13 min on 32 vCPUs (AMD EPYC).", "ABINIT, PBEsol DFPT electron–phonon coupling with its ground state and iterative Boltzmann mobilities (4 atoms, 4×4×4 q-mesh, k-meshes up to 90×90×90 near the band edge, bands with spin–orbit coupling): 3.1 h on 60 vCPUs (AMD EPYC)."]}}